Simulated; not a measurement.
{"formula": "HoYO2Te", "space_group": "P2_1/m", "property": "orbital make-up of the electronic states", "method": {"name": "r²SCAN, with Löwdin's projections of the states", "program": "our DFT code", "known_error": "In our tests on 61 crystals, our DFT code and VASP agreed within 0.05 eV on a centre and 1 point on a share nine times in ten, but another choice of orbitals often changes a share by 10 to 60% of itself, and typically moves a centre by 0.1 eV, or by 0.3 for an early metal's d and 0.7 for a metal's p."}, "notes": ["Our DFT code projects the states on free atoms' orbitals, made orthogonal by Löwdin's method, and our own script averages over energy, so counts and shares are approximate.", "A shell's centre is the mean energy of the middle 80% of its filled states, over all its element's atoms, and its marks are the means around their 10% and 90% points. Its count includes its share of the bonds, so a formally empty shell has one too.", "What a shell has below the lowest energy that is counted, as in the 2s bands of N, O and F, is left out, so its count can be short.", "Energies are from the valence-band top, and states are counted down to −12 eV, or −17 for Te 5s. A shell may have gaps between its marks, so its centre is a mean and needn't be a level. Weight in a distant band can pull a mark far out, and the centre too.", "The shares of the highest filled and the lowest empty state are means over any states that are degenerate with them. Those within 0.3 eV can differ, since a flatter band nearby can outweigh that state.", "The rest of the states lies in shells that aren't named, such as most elements' outer s, or in no orbital, as between the atoms. Most metals' empty p shells aren't projected on, so their neighbours' counts and shares take in part of that weight.", "The d shells of Ho and Y are wide enough to take in part of the neighbours' states, so their weight in the filled states can be too high.", "These states are calculated without spin–orbit coupling, which would split Te 5p.", "The remaining notes are on the crystal's structure and ground state.", "Ho is calculated as trivalent, with its 4f electrons held in the core, so their moment and levels are left out. Its PAW file is pslibrary's, regenerated with an added f projector that was set by agreement with VASP.", "The gap in r²SCAN is usually too narrow, but the 4f levels that are left out, above all Pr's and Tb's, can really lie inside a wide gap, and make the real one narrower still.", "The ground state's values with spin–orbit coupling are our DFT code's without it, plus the changes that VASP finds in r²SCAN, since our DFT code can't add it with our PAW files that hold 4f electrons in the core."], "structure": {"cell": {"a": 6.744, "b": 4.045, "c": 7.694, "beta": 106.48}, "sites": [["Ho", "2e", 0.1611, 0.25, 0.4114], ["Y", "2e", 0.1676, 0.25, 0.9216], ["O", "2e", 0.9811, 0.25, 0.1237], ["O", "2e", 0.9921, 0.25, 0.62], ["Te", "2e", 0.5472, 0.25, 0.7589]], "relaxed_in": "r²SCAN", "starting_structure": "a calculated one from the Alexandria database"}, "values": {"filled_shells": {"Ho 5d": {"electrons_per_atom": 1.4, "centre_eV": -4.06, "lower_mark_eV": -6.7, "upper_mark_eV": -1.7}, "Y 4d": {"electrons_per_atom": 1.4, "centre_eV": -4.06, "lower_mark_eV": -6.8, "upper_mark_eV": -1.6}, "O 2p": {"electrons_per_atom": 4.9, "centre_eV": -4.16, "lower_mark_eV": -5.2, "upper_mark_eV": -2.7}, "Te 5s": {"electrons_per_atom": 1.7, "centre_eV": -10.48, "lower_mark_eV": -10.8, "upper_mark_eV": -9.8}, "Te 5p": {"electrons_per_atom": 4.8, "centre_eV": -1.91, "lower_mark_eV": -3.5, "upper_mark_eV": -0.8}}, "shares_within_0.3_eV_of_the_valence_band_top_percent": {"Te 5p": 83, "Y 4d": 6, "Ho 5d": 6, "O 2p": 4, "the rest": 1}, "shares_within_0.3_eV_of_the_conduction_band_bottom_percent": {"Y 4d": 49, "Ho 5d": 24, "O 2p": 6, "Te 5p": 1, "the rest": 20}, "shares_of_the_highest_filled_state_percent": {"Te 5p": 84, "Y 4d": 6, "Ho 5d": 5, "O 2p": 4, "the rest": 1}, "shares_of_the_lowest_empty_state_percent": {"Y 4d": 58, "Ho 5d": 18, "O 2p": 4, "the rest": 19}}, "ground_state": {"method": "r²SCAN", "program": "our DFT code", "energy_above_hull_meV_per_atom": 0, "magnetic_order_without_4f_moments": "none"}, "run_times": {"this_property": ["Our DFT code, r²SCAN single point with density of states (10 atoms, 96 k-points, 1,008-point k-mesh for the density of states): 26 s on 16 vCPUs (Intel Xeon)."]}}